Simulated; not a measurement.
{"formula": "C13H14N6O2", "space_group": "P-1", "property": "effective masses", "method": {"name": "r²SCAN+rVV10 without spin–orbit coupling or phonons, as the bare bands' conductivity masses, averaged over each edge's carriers at 300 K", "program": "The DFT code and BoltzTraP2 26.3.1"}, "notes": ["A carrier's mass is the harmonic mean over directions.", "The distance to the next band is the least at one k-point, among the states within 0.1 eV of the edge.", "A density-of-states mass gives the effective density of states at 300 K, and can lie under the conductivity mass where a band isn't parabolic.", "Values are capped at 50 mₑ. A heavier mass is only rough, and the interpolation's noise can make it far too light.", "Coordinates of k are in the reciprocal axes of the conventional cell.", "The remaining notes are on the crystal's structure and ground state.", "In a crystal of molecules, the gap in r²SCAN+rVV10 was typically 35 to 45% narrower than by G₀W₀ in our tests."], "structure": {"cell": {"a": 8.092, "b": 9.233, "c": 9.38, "alpha": 108.51, "beta": 101.31, "gamma": 98.95}, "sites": [["C", "2i", 0.0142, 0.3745, 0.321], ["C", "2i", 0.0473, 0.5078, 0.7348], ["C", "2i", 0.0381, 0.7058, 0.1866], ["C", "2i", 0.0981, 0.7365, 0.6546], ["C", "2i", 0.1344, 0.1741, 0.4554], ["C", "2i", 0.1981, 0.7908, 0.162], ["C", "2i", 0.2163, 0.0898, 0.9786], ["C", "2i", 0.207, 0.3794, 0.3447], ["C", "2i", 0.256, 0.3097, 0.193], ["C", "2i", 0.29, 0.7585, 0.6871], ["C", "2i", 0.3427, 0.1639, 0.9271], ["C", "2i", 0.3822, 0.3946, 0.1505], ["C", "2i", 0.4265, 0.3192, 0.0147], ["H", "2i", -0.0136, 0.784, 0.2718], ["H", "2i", 0.0661, 0.3512, 0.9207], ["H", "2i", 0.1203, 0.929, 0.5777], ["H", "2i", 0.144, -0.0306, 0.9135], ["H", "2i", 0.1699, 0.8915, 0.1332], ["H", "2i", 0.2377, 0.7141, 0.0661], ["H", "2i", 0.2855, 0.4989, 0.4069], ["H", "2i", 0.3055, 0.8334, 0.2671], ["H", "2i", 0.3262, 0.6468, 0.6481], ["H", "2i", 0.3436, 0.8345, 0.6308], ["H", "2i", 0.35, 0.8103, 0.8125], ["H", "2i", 0.3748, 0.1024, 0.8208], ["H", "2i", 0.4464, 0.515, 0.224], ["H", "2i", 0.4727, 0.6198, 0.0202], ["O", "2i", 0.0849, 0.5857, 0.2445], ["O", "2i", 0.1951, 0.4901, 0.7605], ["N", "2i", 0.0379, 0.8427, 0.5954], ["N", "2i", 0.1736, 0.1605, 0.1094], ["N", "2i", 0.2194, 0.0977, 0.5312], ["N", "2i", 0.2479, 0.2857, 0.4405], ["N", "2i", 0.3895, 0.1674, 0.5618], ["N", "2i", 0.409, 0.2789, 0.5075]], "relaxed_in": "r²SCAN+rVV10", "starting_structure": "a measured one from the Crystallography Open Database"}, "values": {"electron_mass_mₑ": 5.3, "electron_masses_by_direction_mₑ": {"at 15° from [1−10]": 3.4, "at 15° from [110]": 4.7, "at 11° from c": 16}, "electron_density_of_states_mass_mₑ": 4.7, "effective_density_of_conduction_states_at_300_K_per_cm3": 2.5e+20, "conduction_bottom_at": "zone-boundary point k = (0.5, 0.5, −0.5)", "distance_to_the_next_conduction_band_eV": 0.08, "hole_mass_mₑ": 11, "hole_masses_by_direction_mₑ": {"at 2° from b": 5.7, "at 7° from a": 11, "normal to the ab plane": "over 50"}, "hole_density_of_states_mass_mₑ": 8.6, "effective_density_of_valence_states_at_300_K_per_cm3": 6.4e+20, "valence_top_at": "Γ", "distance_to_the_next_valence_band_eV": 0.17}, "ground_state": {"method": "r²SCAN+rVV10", "program": "dft", "energy_above_hull_meV_per_atom": 248, "magnetic_order": "none"}, "notes_on_the_results": {"notes": ["Holes, whose edge lies at Γ: 5.70 mₑ at 2° from b, 11.2 at 7° from a and 710 normal to the ab plane, with a harmonic mean of 11.3. Their density-of-states mass, with all bands and valleys, is 8.64 mₑ. At the edge's own wavevector, the next band lies 0.36 eV lower. Among the states within 0.1 eV of the edge, that vertical distance falls to about 0.17 eV.", "The remaining notes are on the crystal's structure and ground state.", "Its volume ends 8% smaller than in the measured structure from which it began. The calculation leaves out thermal and zero-point expansion."], "on_the_method": {"known_error": "We have no test on crystals of molecules or on bands as narrow as its electrons' and holes', whose masses depend strongly on the functional, and whose real carriers often hop as small polarons."}}, "run_times": {"this_property": ["r²SCAN+rVV10 single point with band energies, 4 runs (70 atoms, 18 k-points): from 14 s (bands at 50 k-points) to 93 s (bands at 320 k-points) on 16 vCPUs, summing to 3.9 min.", "BoltzTraP2, band interpolation and Boltzmann transport (70 atoms, 4 bands, 304 irreducible k-points): 3 s on 4 vCPUs (AMD EPYC).", "Together these used 63 vCPU-minutes."]}}